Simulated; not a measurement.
{"formula": "TiInBi", "space_group": "Fddd", "property": "Bader charges", "method": {"name": "r²SCAN, with Bader's analysis of the density", "program": "our DFT code", "known_error": "In our tests on over 100 crystals, our DFT code's and VASP's mean charges of an element differed by 0.01 e in the median, and by about 0.3 e at most, in perchlorates, where our DFT code's match a calculation with all the electrons."}, "notes": ["A Bader charge is not an oxidation state: in a salt it's usually smaller, and in an alloy it also counts how the atoms share the space.", "Our own script averages the atoms' charges, and gives any maximum of the density on a bond between two like atoms of a non-metal or metalloid to those atoms.", "Electrons between the atoms, as in an electride, count as an atom's unless the density has a maximum there.", "The values leave out spin–orbit coupling."], "caution": "The crystal's structure or ground state is in some doubt; see the notes after the results.", "structure": {"origin_choice": 2, "cell": {"a": 5.839, "b": 10.066, "c": 19.449}, "sites": [["Ti", "16g", 0.125, 0.125, 0.2524], ["In", "16g", 0.125, 0.125, 0.5289], ["Bi", "16f", 0.125, 0.2925, 0.125]], "relaxed_in": "r²SCAN", "starting_structure": "a calculated one from the Alexandria database"}, "values": {"mean_charges_e": {"Ti": 0.97, "In": -0.38, "Bi": -0.58}, "mean_basin_volumes_Å3": {"Ti": 13.2, "In": 27.1, "Bi": 31.2}}, "ground_state": {"method": "r²SCAN", "program": "our DFT code", "energy_above_hull_meV_per_atom": 91, "magnetic_order": "antiferromagnetic", "kind_of_order_is_decided_in_this_method": false}, "notes_on_the_results": {"notes": ["The remaining notes are on the crystal's structure and ground state.", "The magnetic order is undecided, since the lowest states are too close to rank with confidence. DFT often gives a metal weak moments that the real one lacks, so this one's may not be real."]}, "run_times": {"this_property": ["Our DFT code, r²SCAN single point with Bader charges (12 atoms, 300 k-points, spin-polarised): 55 s on 16 vCPUs (AMD EPYC)."]}}